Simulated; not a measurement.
{"formula": "Sr2Pd4CuAs3", "space_group": "P-4m2", "property": "optical response and colour of a metal", "method": {"name": "r²SCAN", "program": "dft", "known_error": "In our tests on 21 metals, its reflectance near 633 nm missed the measured one by 4 percentage points in the median, but by 19 to 28 in copper, TiN and AuAl₂, and in an earlier test by 38 in VN."}, "notes": ["The spectrum is that of independent particles, without local fields or spin–orbit coupling. The free electrons' damping isn't calculated, but taken as 0.1 eV. The transitions between bands are smeared by 0.1 eV, and their lifetimes, which would smooth peaks and dips, are left out.", "A reflectance is a flat surface's at normal incidence, and the colour is that of its mirror reflection in daylight. They and ε are means over polarisations. The film is free-standing and has that mean ε, and the sunlight is AM1.5G. The sphere is far smaller than the wavelength, and a value for a range is a mean over photon energy. The dip is the lowest clear local minimum from 390 to 750 nm, and its place is only rough.", "The lowest plasmon is taken as the first energy at which ε₁ rises through zero with an ε₂ under 2, or under 5 if that zero is sharp. The strongest peak of energy loss can lie far higher. Over 8 eV ε₁ often grazes zero, so the plasmon can be many eV wide, and another zero could have counted. Its energy hasn't been tested against measurement."], "structure": {"cell": {"a": 4.4, "c": 10.024}, "sites": [["Sr", "2g", 0, 0.5, 0.2532], ["Pd", "1a", 0, 0, 0], ["Pd", "1b", 0.5, 0.5, 0], ["Pd", "2g", 0, 0.5, 0.6191], ["Cu", "1c", 0.5, 0.5, 0.5], ["As", "1d", 0, 0, 0.5], ["As", "2g", 0, 0.5, 0.8677]], "relaxed_in": "r²SCAN", "starting_structure": "a calculated one from the Alexandria database"}, "values": {"unscreened_plasma_energy_of_free_electrons_eV": 4.0, "least_unscreened_plasma_energy_over_polarisations_eV": 3.06, "polarisation_of_plasmon_and_onset": "across c", "lowest_plasmon_eV": 13.45, "interband_onset_eV": null, "reflectance_percent": {"450 nm": 44, "550 nm": 48, "633 nm": 49, "650 nm": 48}, "permittivity_at_633_nm": {"ε1": -1.8, "ε2": 13}, "dip_in_reflectance": {"wavelength_nm": 690, "reflectance_percent": 46}, "interband_ε2": {"0.5 eV": 40, "0.75 eV": 25, "1 eV": 21, "1.25 eV": 17, "1.5 eV": 15, "2 eV": 13, "3 eV": 8.4, "5 eV": 5.5}, "plasmonic_quality_−ε1/ε2_at_633_nm": 0.13, "colour_CIELAB": {"L*": 75, "a*": 1, "b*": 5, "C*": 5}, "sunlight_absorbed_by_an_opaque_piece_percent": 46, "daylight_through_a_10_nm_film_percent": 40, "width_of_hyperbolic_range_eV": 0.0, "absorption_of_a_small_sphere_in_water_um2_per_um3": {"400 to 700 nm": 26, "700 to 1350 nm": 9.3}, "mean_interband_ε2_from_800_to_2500_nm": 22}, "ground_state": {"method": "r²SCAN", "program": "dft", "energy_above_hull_meV_per_atom": 46, "magnetic_order": "none"}, "notes_on_the_results": {"notes": ["The free electrons' plasma energy is 4.00 eV (4.4 across c and 3.1 along c). The plasmon is given for light polarised across c, where the crystal conducts best. That polarisation's ε₁ first rises through zero at 1.68 eV, but with an ε₂ of 9.3 that is too damped to count as a plasmon. The lowest zero that is sharp, or has little loss, is the plasmon at 13.45 eV. By axis, the lowest plasmons are: none under 8 eV (a zero at 1.68 eV is too damped) across c and 2.99 eV along c.", "For light polarised across c, the ε₂ of the transitions between bands is already over 1 at 0.3 eV, the lowest energy that is looked at, so no onset is given. A clear window, in which it stays under 1 just above the plasmon, is looked for only where the plasmon lies under 5 eV.", "At 633 nm, by axis, ε is 2.7 + 12i across c and −11 + 17i along c. Depending on the polarisation, it reflects 41% across c and 66% along c, a contrast of 25 points.", "Between 0.5 and 5 eV, a small sphere of it in water absorbs with its most prominent peak at 2.76 eV, where its cross-section for each volume is 42 μm² per μm³ and ε is −2.8 + 3.2i for the polarisation that absorbs most. By 5 eV that cross-section has risen further, to 54. The sphere's plasmon needs ε₁ near −3.5 and a small ε₂.", "From 1.68 eV to 2.95 eV, ε₁ is negative for one polarisation and positive for another, and that is the widest of several such stretches. But to count as hyperbolic it has to be larger in size than ε₂ in both, and no such range is 0.05 eV wide. Within that stretch it comes nearest at 2.44 eV, where ε is 3.3 + 9.6i across c and −7.0 + 6.2i along c."]}, "run_times": {"this_property": ["r²SCAN single point with independent-particle optics (10 atoms, 294 k-points, 147-point k-mesh for the optics, 168 bands, k·p interpolation between the k-points): 1.8 min on 4 vCPUs (AMD EPYC)."]}}